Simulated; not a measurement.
{"formula": "La2YSnO", "space_group": "P4/mmm", "property": "Mössbauer parameters", "of": {"nucleus": "119Sn"}, "method": {"name": "r²SCAN", "program": "dft", "known_error": "In our tests its isomer shifts missed 27 measured ones by 0.12 mm/s on average, and its splittings were typically a quarter off, and too large for tin(II)."}, "notes": ["The parameters are for atoms at rest. Velocities are for the γ ray of 23.87 keV. The splitting has the sign of eQVzz, for the excited level's tabulated quadrupole moment Q of −132 mb (Stone, IAEA, INDC(NDS)-0833, 2021).", "The isomer shift is against CaSnO₃ or SnO₂, from the density at the nucleus by a straight line that is fitted to the measured shifts of 27 sites. How well it ranks similar crystals hasn't been tested.", "Spin–orbit coupling is left out, which can move the gradients at and beside Sn. In our tests it moved some heavy elements' by next to nothing, and Bi's in Bi₂Se₃ by over half."], "values": {"sites": {"Sn": {"isomer_shift_mm_per_s": 1.75, "quadrupole_splitting_mm_per_s": 0.68, "Vzz_1e21_V_per_m2": -8.18, "asymmetry": 0, "Vzz_axis": "along c"}}}, "structure": {"cell": {"a": 5.129, "c": 4.7}, "sites": [["La", "2e", 0, 0.5, 0.5], ["Y", "1a", 0, 0, 0], ["Sn", "1c", 0.5, 0.5, 0], ["O", "1b", 0, 0, 0.5]], "relaxed_in": "r²SCAN", "starting_structure": "a calculated one from the Alexandria database"}, "ground_state": {"method": "r²SCAN", "program": "dft", "energy_above_hull_meV_per_atom": 107, "magnetic_order": "none"}, "notes_on_the_results": {"notes": ["By Löwdin's projections, Sn's valence shell holds 1.36 s and 3.07 p electrons, of which the p orbital along the axis of Vzz holds 1.04 electrons, and the two across it 1.01 each on average. These counts move charge from anions to cations, so they compare only between sites with like neighbours, and to about 0.03 electron. In our tests an imbalance of under 0.2 electron followed the gradient poorly. In a few test crystals an s electron was worth about +3.6 mm/s of shift, and a p electron −0.4."]}, "run_times": {"this_property": ["r²SCAN single point with electric field gradients, 2 runs (5 atoms): 11 s (1,458 k-points) and 19 s (3,168 k-points) on 4 vCPUs (AMD EPYC).", "r²SCAN single point (5 atoms, 686 k-points): 9 s on 4 vCPUs (AMD EPYC).", "Together these used 2.6 vCPU-minutes."]}}